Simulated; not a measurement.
{"guest": "P", "face": "W(110)", "about": "P in place of W, from the face inwards. That bears on whether it gathers at the face of a growing film of W, or is buried in it.", "method": "Plane-wave PAW DFT in VASP 6.6.1, with its usual datasets at 450 eV. rev-vdW-DF2 made the structures, from the proposals of the learned potential PET-MAD. RPBE, BEEF-vdW and r²SCAN+rVV10 are single points on those, with all lengths scaled to each one's own lattice. The face is an ideal one, in a small cell with no other defect, and energies are electronic unless they say otherwise. The slab is W48, 11.1 Å thick with its lowest 16 atoms held, in a cell of 0.57 nm² by 24.7 Å. Its k-mesh is 3×3 for structures and 5×5 for energies, which are extrapolated from a Gaussian smearing of 0.2 eV, and have a dipole correction. The slab's runs have no spin, and each state was tested for a magnet from one start in rev-vdW-DF2. Against rev-vdW-DF2's, lengths are +0.8% in RPBE, +0.5% in BEEF-vdW, -0.1% in r²SCAN+rVV10. The guest is counted from PH3 less 3/2 H2, in the gas, and the atom that it replaces from solid W.", "search": "One W atom was replaced in each of 3 of its planes. At each site, PET-MAD relaxed 32 starts up to 1.5 Å off the site, and DFT the lowest one or two that stayed within 2.4 Å of it and left the other atoms on theirs. Any structure in which whole planes of the film had slid was set aside, even if lower, since these values are for the unfaulted film. The guest may be lower between the atoms, on top of the face, or where a neighbour has filled the site, none of which is sought here, and nor is any barrier.", "known_errors": ["Our check against measurements, mostly quoted ones, had only lone atoms in pure metals, with no halogen and only two on a lattice site. It added the interstitials' zero-point energies. For the deepest H's energy against the enthalpy of solution in the bulk, in 14 cases (H), rev-vdW-DF2 was off by a mean 0.11 eV (24% of their mean size), and by 21% in the changes between them, which met our mark. The first figure is 42% in RPBE, 52% in BEEF-vdW and 23% in r²SCAN+rVV10. For the face's state against the deepest, beside the enthalpy of segregation, in 15 cases (C, S, Si and H), rev-vdW-DF2 was off by a mean 0.29 eV (23% of their mean size), and by 56% in the changes between them, which missed our mark. The first figure is 25% in RPBE, 25% in BEEF-vdW and 30% in r²SCAN+rVV10. Those on a lattice site were off by 0.70 eV (50%) and 0.75 eV (79%), against measurements that we had marked beforehand as weak.", "In random samples, the differences between a case's states and tops moved by a mean 0.01 eV (1% of their mean size) and at most 0.10 eV, in 174 cases, with two more k-points each way in rev-vdW-DF2. Lone atoms' formation energies then moved by a mean 0.01 eV (1% of their mean size) and at most 0.14 eV, in 171 cases. The Bader charges' grid wasn't tested.", "Our DFT code, a second code with its own datasets, differed on the energies between states and tops by a mean 0.02 eV (1% of their mean size) and at most 0.14 eV, in 122 cases, and in r²SCAN+rVV10 by a mean 0.02 eV (1% of their mean size) and at most 0.15 eV, in 122 cases. It didn't repeat the formation energies.", "On lattice sites, a larger slab moved those differences in rev-vdW-DF2 by a mean 0.11 eV (13% of their mean size) and at most 0.53 eV, in 18 cases, and the formation energies by a mean 0.09 eV (5% of their mean size) and at most 0.59 eV, in 20 cases.", "Between the atoms, a larger slab moved those differences in rev-vdW-DF2 by a mean 0.08 eV (4% of their mean size) and at most 0.37 eV, in 9 cases, and the formation energies by a mean 0.05 eV (4% of their mean size) and at most 0.20 eV, in 9 cases.", "With three times the starts, on the same potential, 1 of 119 states and 1 of 15 tops were new or over 0.05 eV lower."], "sites": [{"site_under_the_outermost_atoms_Å": 0.0, "the_guest_lies": "in the site", "formation_energy_eV": {"rev-vdW-DF2": -1.51, "RPBE": -0.94, "BEEF-vdW": -1.31, "r²SCAN+rVV10": -1.39, "range": "0.57 eV, 44% of their mean size", "signs": "agree"}, "energy_over_that_at_4.4_Å_eV": {"rev-vdW-DF2": -2.41, "RPBE": -2.42, "BEEF-vdW": -2.51, "r²SCAN+rVV10": -2.74, "range": "0.33 eV, 13% of their mean size", "signs": "agree"}, "in_rev-vdW-DF2": {"move_off_the_site_Å": 0.03, "height_over_the_clean_face's_outermost_atoms_Å": 0.03, "nearest_neighbours_Å": {"W": [2.7, 2.71, 2.72, 2.72, 2.72, 2.72, 3.14, 3.14, 3.2, 3.21]}, "bader_charge_e": -0.83, "largest_move_of_a_film_atom_Å": 0.05, "it_and_its_neighbours_Å": "P 0.00 0.00 0.03; W 1.29 -0.91 -2.17; W -1.30 0.92 -2.17; W -0.03 -2.72 -0.03; W 2.55 0.93 -0.03; W 0.02 2.72 -0.03; W -2.56 -0.92 -0.03; W -1.29 -1.82 -2.19; W 1.28 1.83 -2.19; W 2.61 -1.85 0.01; W -2.62 1.86 0.01"}}, {"site_under_the_outermost_atoms_Å": 2.2, "the_guest_lies": "in the site", "formation_energy_eV": {"rev-vdW-DF2": 1.1, "RPBE": 1.67, "BEEF-vdW": 1.37, "r²SCAN+rVV10": 1.52, "range": "0.57 eV, 40% of their mean size", "signs": "agree"}, "energy_over_that_at_4.4_Å_eV": {"rev-vdW-DF2": 0.19, "RPBE": 0.19, "BEEF-vdW": 0.18, "r²SCAN+rVV10": 0.17, "range": "0.02 eV, 11% of their mean size", "signs": "agree"}, "in_rev-vdW-DF2": {"move_off_the_site_Å": 0.03, "height_over_the_clean_face's_outermost_atoms_Å": -2.15, "nearest_neighbours_Å": {"W": [2.6, 2.61, 2.73, 2.74, 2.75, 2.75, 2.76, 2.78, 3.1, 3.1]}, "bader_charge_e": -0.74, "largest_move_of_a_film_atom_Å": 0.1, "it_and_its_neighbours_Å": "P 0.00 0.00 -2.15; W 1.29 -0.92 -0.09; W -1.32 0.93 -0.10; W 2.56 0.93 -2.19; W -0.03 -2.74 -2.19; W 1.27 -0.91 -4.41; W -0.01 2.75 -2.19; W -2.60 -0.92 -2.19; W -1.31 0.92 -4.42; W 1.30 1.87 -0.05; W -1.33 -1.86 -0.05"}}, {"site_under_the_outermost_atoms_Å": 4.4, "the_guest_lies": "in the site", "formation_energy_eV": {"rev-vdW-DF2": 0.91, "RPBE": 1.48, "BEEF-vdW": 1.2, "r²SCAN+rVV10": 1.35, "range": "0.57 eV, 46% of their mean size", "signs": "agree"}, "in_rev-vdW-DF2": {"move_off_the_site_Å": 0.21, "height_over_the_clean_face's_outermost_atoms_Å": -4.63, "nearest_neighbours_Å": {"W": [2.58, 2.58, 2.72, 2.72, 2.73, 2.73, 2.9, 2.9, 3.04, 3.04]}, "bader_charge_e": -0.77, "largest_move_of_a_film_atom_Å": 0.06, "it_and_its_neighbours_Å": "P 0.00 0.00 -4.63; W -1.29 0.92 -6.66; W 1.30 -0.92 -6.66; W -2.56 -0.91 -4.44; W 0.01 2.72 -4.44; W 0.00 -2.72 -4.44; W 2.56 0.91 -4.44; W -1.30 0.92 -2.21; W 1.30 -0.92 -2.21; W -1.30 -1.84 -6.67; W 1.30 1.84 -6.67"}}], "run_times": ["rev-vdW-DF2 single points on a crystal at several volumes in VASP (1 atoms): 403 s on 16 vCPUs (AMD EPYC).", "RPBE single points on a crystal at several volumes in VASP (1 atoms): 21 s on 16 vCPUs (AMD EPYC).", "BEEF-vdW single points on a crystal at several volumes in VASP (1 atoms): 228 s on 16 vCPUs (Intel Xeon).", "r²SCAN+rVV10 single points on a crystal at several volumes in VASP (1 atoms): 94 s on 16 vCPUs (AMD EPYC).", "a search with the learned potential PET-MAD, 4 runs (48 atoms): 45 to 76 s each on 16 vCPUs (AMD EPYC).", "rev-vdW-DF2 relaxation of a slab in VASP, with the learned potential PET-MAD choosing the steps, 6 runs (48 atoms): 564 to 1,562 s each on 16 vCPUs (AMD EPYC, Intel Xeon).", "rev-vdW-DF2 single point on a slab in VASP, with Bader's charges by critic2, 4 runs (48 atoms): 610 to 1,118 s each on 16 vCPUs (AMD EPYC).", "RPBE, BEEF-vdW and r²SCAN+rVV10 single points on a slab in VASP, 4 runs (48 atoms): 2,260 to 4,137 s each on 16 vCPUs (AMD EPYC, Intel Xeon).", "rev-vdW-DF2 test for spin in VASP, 4 runs (48 atoms): 840 to 1,497 s each on 16 vCPUs (AMD EPYC, Intel Xeon).", "rev-vdW-DF2 relaxation of a molecule, and its single points in four functionals, in VASP, 2 runs (2 to 4 atoms): 132 to 197 s each on 16 vCPUs (AMD EPYC)."]}